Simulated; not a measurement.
{"formula": "TlInSiS4", "space_group": "Pnma", "property": "orbital make-up of the electronic states", "method": {"name": "r²SCAN+rVV10, with Löwdin's projections of the states", "program": "our DFT code", "known_error": "In our tests on 61 crystals, our DFT code and VASP agreed within 0.05 eV on a centre and 1 point on a share nine times in ten, but another choice of orbitals often changes a share by 10 to 60% of itself, and typically moves a centre by 0.1 eV, or by 0.3 for an early metal's d and 0.7 for a metal's p."}, "notes": ["Our DFT code projects the states on free atoms' orbitals, made orthogonal by Löwdin's method, and our own script averages over energy, so counts and shares are approximate.", "A shell's centre is the mean energy of the middle 80% of its filled states, over all its element's atoms, and its marks are the means around their 10% and 90% points. Its count includes its share of the bonds, so a formally empty shell has one too.", "Energies are from the valence-band top, and states are counted down to −17 eV. A shell may have gaps between its marks, so its centre is a mean and needn't be a level. Weight in a distant band can pull a mark far out, and the centre too.", "The shares of the highest filled and the lowest empty state are means over any states that are degenerate with them. Those within 0.3 eV can differ, since a flatter band nearby can outweigh that state.", "The rest of the states lies in shells that aren't named, such as most elements' outer s, or in no orbital, as between the atoms.", "These states are calculated without spin–orbit coupling, which would split In 5p and Tl 6p.", "The remaining notes are on the crystal's structure and ground state.", "The gap in r²SCAN+rVV10 is typically 20 to 30% too narrow, by our tests.", "With spin–orbit coupling a gap in r²SCAN+rVV10 is usually too narrow, so it needn't be nearer the real one than the gap without."], "caution": "The crystal's structure or ground state is in some doubt; see the notes after the results.", "values": {"filled_shells": {"Tl 6s": {"electrons_per_atom": 1.9, "centre_eV": -3.85, "lower_mark_eV": -5.0, "upper_mark_eV": -0.9}, "Tl 6p": {"electrons_per_atom": 0.7, "centre_eV": null, "lower_mark_eV": null, "upper_mark_eV": -0.7}, "In 5s": {"electrons_per_atom": 0.9, "centre_eV": -6.0, "lower_mark_eV": -12.5, "upper_mark_eV": -3.2}, "In 5p": {"electrons_per_atom": 1.6, "centre_eV": null, "lower_mark_eV": null, "upper_mark_eV": -1.2}, "Si 3p": {"electrons_per_atom": 2.2, "centre_eV": null, "lower_mark_eV": null, "upper_mark_eV": -2.5}, "S 3p": {"electrons_per_atom": 4.6, "centre_eV": -2.12, "lower_mark_eV": -5.2, "upper_mark_eV": -0.4}}, "shares_within_0.3_eV_of_the_valence_band_top_percent": {"S 3p": 89, "Tl 6s": 6, "Tl 6p": 2, "Si 3p": 1, "In 5p": 1, "the rest": 3}, "shares_within_0.3_eV_of_the_conduction_band_bottom_percent": {"Tl 6p": 50, "S 3p": 14, "In 5s": 11, "Si 3p": 4, "In 5p": 4, "Tl 6s": 1, "the rest": 16}, "shares_of_the_highest_filled_state_percent": {"S 3p": 90, "Tl 6s": 3, "Tl 6p": 2, "Si 3p": 1, "the rest": 4}, "shares_of_the_lowest_empty_state_percent": {"Tl 6p": 70, "S 3p": 6, "In 5p": 6, "Si 3p": 2, "Tl 6s": 2, "the rest": 14}}, "structure": {"cell": {"a": 16.643, "b": 7.493, "c": 11.863}, "sites": [["Tl", "4c", 0.0629, 0.25, 0.1367], ["Tl", "4c", 0.1688, 0.25, 0.4666], ["In", "8d", 0.1522, 0.4924, 0.7781], ["Si", "4c", 0.3319, 0.25, 0.7088], ["Si", "4c", 0.4834, 0.25, 0.8178], ["S", "4c", 0.1578, 0.25, 0.9124], ["S", "4c", 0.3561, 0.25, 0.3994], ["S", "4c", 0.3633, 0.25, 0.8858], ["S", "4c", 0.452, 0.25, 0.6407], ["S", "8d", 0.0427, 0.0121, 0.635], ["S", "8d", 0.2262, -0.0141, 0.1533]], "relaxed_in": "r²SCAN+rVV10", "starting_structure": "a measured one from the Crystallography Open Database"}, "ground_state": {"method": "r²SCAN+rVV10", "program": "our DFT code", "energy_above_hull_meV_per_atom": 22, "magnetic_order": "none"}, "notes_on_the_results": {"notes": ["Part of Tl 6p lies far down, among the s bands, which pull its lower mark down to −12.4 eV, and can pull its centre too, which comes out at −3.11 eV, so neither is given as a value.", "Part of In 5p lies far down, among the s bands, which pull its lower mark down to −12.6 eV, and can pull its centre too, which comes out at −5.28 eV, so neither is given as a value.", "Part of Si 3p lies far down, among the s bands, which pull its lower mark down to −12.9 eV, and can pull its centre too, which comes out at −6.60 eV, so neither is given as a value.", "The remaining notes are on the crystal's structure and ground state.", "The ground state's band edges weren't searched for again with spin–orbit coupling, so its gap with that may be too wide."]}, "run_times": {"this_property": ["Our DFT code, r²SCAN+rVV10 single point with density of states (56 atoms, 36 k-points, 160-point k-mesh for the density of states): 4.4 min on 16 vCPUs (AMD EPYC)."]}}